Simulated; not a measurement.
{"formula": "Sc2CrInC", "space_group": "P4/mmm", "property": "magnetic ordering temperature, exchange couplings and magnons", "method": {"name": "r²SCAN linear response, with a classical Monte Carlo", "program": "The DFT code and UppASD 6.0.2"}, "notes": ["The spins are turned slightly, with all the electrons free to relax, and the energy is mapped on E = −Σ J e·e over pairs of unit vectors, so a positive J favours parallel spins.", "The model leaves out anisotropy, which can hold a collinear order against a small gain.", "The Curie–Weiss temperature is much rougher than an ordering temperature, and can have the wrong sign where couplings compete.", "A coupling's neighbours are the number of such pairs that an atom of its first site has, on average.", "The remaining notes are on the crystal's structure and ground state.", "r²SCAN puts the magnetic metals Cr, Fe and Co too low in energy beside many of their compounds, so one that has been made can seem unstable, most of all where that element is among its competing phases.", "r²SCAN can give a metal moments that are too large, or that the real one lacks, and can choose the wrong order."], "caution": "Some of these results are doubtful; see the notes after them.", "values": {"neel_temperature_K": null, "mean_field_temperature_K": null, "curie_weiss_temperature_K": 288, "model_keeps_the_order": false, "magnon_bandwidth_meV": null, "mean_spins_with_what_they_induce_μB": {"Cr": 2.73}, "chief_couplings": [{"pair": "Cr–Cr", "distance_Å": 4.13, "neighbours": 2, "spins": "opposed", "J_meV": -84.6}, {"pair": "Cr–Cr", "distance_Å": 4.53, "neighbours": 4, "spins": "parallel", "J_meV": 12.4}, {"pair": "Cr–Cr", "distance_Å": 6.13, "neighbours": 8, "spins": "opposed", "J_meV": 4.3}, {"pair": "Cr–Cr", "distance_Å": 6.41, "neighbours": 4, "spins": "parallel", "J_meV": 29.9}, {"pair": "Cr–Cr", "distance_Å": 7.62, "neighbours": 8, "spins": "opposed", "J_meV": 3.6}, {"pair": "Cr–Cr", "distance_Å": 8.26, "neighbours": 2, "spins": "parallel", "J_meV": 8.8}]}, "structure": {"cell": {"a": 4.531, "c": 4.129}, "sites": [["Sc", "2e", 0, 0.5, 0.5], ["Cr", "1a", 0, 0, 0], ["In", "1c", 0.5, 0.5, 0], ["C", "1b", 0, 0, 0.5]], "relaxed_in": "r²SCAN", "starting_structure": "a calculated one from the Alexandria database"}, "ground_state": {"method": "r²SCAN", "program": "dft", "energy_above_hull_meV_per_atom": 28, "magnetic_order": "antiferromagnetic"}, "notes_on_the_results": {"notes": ["In this calculation it is a metal.", "All of one atom's couplings add up to: Cr +282 meV. In such a sum each counts as positive where it favours this order. The model fades them out between 12 and 24 Å, and each sum is of the faded ones, though the chief couplings are given whole. In the model, parallel spins lie 104 meV per spin above this order, with the structure held.", "Cooled in UppASD, the model ends in another collinear order, 5.5 meV per spin below this order. That gain is 3.8% of the cooled state's energy. In that state the Cr–Cr pairs at 4.53 Å that are parallel in this order have a mean cosine of −1.00, and the Cr–Cr pairs at 6.13 Å that are opposed in this order have a mean cosine of +1.00.", "In a classical Monte Carlo (UppASD) the cooled state orders at 786 K, against 1130 K in mean field. Since that state isn't the collinear order that was calculated, neither of its temperatures is given as a value. Couplings from small turns may not hold so far from the calculated order, so they suggest only that turning some spins would lower it.", "The response is on a k-mesh of 512 points, with a smearing of 0.1 eV.", "A metal's distant couplings converge slowly. In our test on 142 metals of up to 16 atoms, by the force theorem, a k-mesh 1.5 times as fine, with the couplings faded out by 36 Å, changed the mean-field temperature by a median 1%. It changed those stiffnesses and magnon speeds that we would give as values by a median 3%, and one in ten by over 14%, and it reversed the order's stability against small turns in 9 of the metals."]}, "run_times": {"this_property": ["r²SCAN single point (10 atoms, 100 k-points, spin-polarised, light settings): 18 s on 4 vCPUs (Intel Xeon).", "r²SCAN single point with exchange couplings (10 atoms, 512 k-points, spin-polarised): 9.4 min on 4 vCPUs (Intel Xeon).", "UppASD, classical Heisenberg Monte Carlo temperature scan with the model's ground state (2 spins and 674 couplings per cell, supercells of some thousands of spins): 6.5 min on 2 vCPUs (AMD EPYC).", "Together these used 52 vCPU-minutes."]}}